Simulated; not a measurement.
{"formula": "TiFeSb", "space_group": "Pnma", "property": "electric field gradients and quadrupole couplings", "method": {"name": "r²SCAN", "program": "dft", "known_error": "In our tests on 74 crystals, none a known magnet or with a U, 83 quadrupole couplings lay typically 10% from the measured ones, but small ones can be far off, and in four salts with nearly degenerate d orbitals Fe's Mössbauer splittings were mostly 1.6 to 3 times too large."}, "notes": ["The gradients are for atoms at rest. Vzz is the tensor's principal value of largest size. A coupling is the size of eQVzz/h, for the isotope's tabulated quadrupole moment Q (Stone, IAEA, INDC(NDS)-0833, 2021).", "Spin–orbit coupling is left out, which can move the gradients at and beside Sb. In our tests it moved some heavy elements' by next to nothing, and Bi's in Bi₂Se₃ by over half.", "The gradients are those of the magnetic state, whose order, uneven filling of the orbitals or slight distortion can give a site a gradient or an asymmetry that the structure's symmetry forbids. Where it makes a site's atoms differ, the largest is given. An NQR line leaves out the hyperfine field of that order, which would split it.", "The remaining notes are on the crystal's structure and ground state.", "r²SCAN puts the magnetic metals Cr, Fe and Co too low in energy beside many of their compounds, so one that has been made can seem unstable, most of all where that element is among its competing phases.", "r²SCAN can give a metal moments that are too large, or that the real one lacks, and can choose the wrong order."], "caution": "Some of these results are doubtful; see the notes after them.", "values": {"sites": {"Ti": {"Vzz_1e21_V_per_m2": -1.01, "asymmetry": 0.62, "isotope": "49Ti", "quadrupole_coupling_size_MHz": 6.02, "highest_NQR_line_MHz": 1.24}, "Fe": {"Vzz_1e21_V_per_m2": 1.33, "asymmetry": 0.11}, "Sb": {"Vzz_1e21_V_per_m2": 3.15, "asymmetry": 0.46, "Vzz_axis": "at 52° to its shortest bond (to Fe)", "isotope": "121Sb", "quadrupole_coupling_size_MHz": 41.4, "highest_NQR_line_MHz": 12.0}}}, "structure": {"cell": {"a": 6.638, "b": 4.239, "c": 7.285}, "sites": [["Ti", "4c", 0.0027, 0.25, 0.241], ["Fe", "4c", 0.1293, 0.25, 0.5743], ["Sb", "4c", 0.2407, 0.25, 0.9112]], "relaxed_in": "r²SCAN", "starting_structure": "a guess, made by putting other elements into a known structure and scaling its cell"}, "ground_state": {"method": "r²SCAN", "program": "dft", "energy_above_hull_meV_per_atom": 113, "magnetic_order": "antiferromagnetic"}, "notes_on_the_results": {"notes": ["By Löwdin's projections, Sb's p orbital along the axis of Vzz holds 1.27 electrons, and the two across it 1.33 each on average. These counts move charge from anions to cations, so they compare only between sites with like neighbours, and to about 0.03 electron. In our tests an imbalance of under 0.2 electron followed the gradient poorly.", "At Ti and Fe, a coarser mesh of k-points may change the gradient by up to a quarter, or by 0.04 × 10²¹ V/m² where it is small.", "The remaining notes are on the crystal's structure and ground state.", "Another structure of this formula, one from the Materials Project in space group F-43m, lies 91 meV per atom below the crystal."]}, "run_times": {"this_property": ["r²SCAN single point with electric field gradients, 2 runs (12 atoms, spin-polarised): 79 s (432 k-points) and 2.4 min (924 k-points) on 16 vCPUs (Intel Xeon).", "r²SCAN single point (12 atoms, 432 k-points, spin-polarised): 2.1 min on 16 vCPUs (Intel Xeon).", "Together these used 94 vCPU-minutes."]}}